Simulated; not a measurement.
{"formula": "Pd12In3Al", "space_group": "P4/mmm", "property": "orbital make-up of the electronic states", "method": {"name": "r²SCAN, with Löwdin's projections of the states", "program": "our DFT code", "known_error": "In our tests on 61 crystals, our DFT code and VASP agreed within 0.05 eV on a centre and 1 point on a share nine times in ten, but another choice of orbitals often changes a share by 10 to 60% of itself, and typically moves a centre by 0.1 eV, or by 0.3 for an early metal's d and 0.7 for a metal's p."}, "notes": ["Our DFT code projects the states on free atoms' orbitals, made orthogonal by Löwdin's method, and our own script averages over energy, so counts and shares are approximate.", "A shell's centre is the mean energy of the middle 80% of its filled states, over all its element's atoms, and its marks are the means around their 10% and 90% points. Its count includes its share of the bonds, so a formally empty shell has one too.", "Energies are from the Fermi level, and states are counted down to −12 eV, or −17 for In 5s, In 5p and Al 3p. A shell may have gaps between its marks, so its centre is a mean and needn't be a level. Weight in a distant band can pull a mark far out, and the centre too.", "Densities of states are of both spins, and are converged to about 5%, except beside narrow peaks and in dips. Those at the Fermi level are averaged over about 0.1 eV, so beside a steep edge they take in its tail.", "The rest of the states lies in shells that aren't named, such as most elements' outer s, or in no orbital, as between the atoms. Most metals' empty p shells aren't projected on, so their neighbours' counts and shares take in part of that weight.", "These states are calculated without spin–orbit coupling, which would split In 5p."], "values": {"filled_shells": {"Pd 4d": {"electrons_per_atom": 9.3, "centre_eV": -2.57, "lower_mark_eV": -4.4, "upper_mark_eV": -0.8}, "In 5s": {"electrons_per_atom": 1.1, "centre_eV": -5.96, "lower_mark_eV": -7.8, "upper_mark_eV": -0.6}, "In 5p": {"electrons_per_atom": 1.9, "centre_eV": -3.62, "lower_mark_eV": -5.7, "upper_mark_eV": -1.2}, "Al 3p": {"electrons_per_atom": 1.9, "centre_eV": -3.89, "lower_mark_eV": -5.7, "upper_mark_eV": -1.3}}, "states_at_the_fermi_level_per_eV_per_atom": 0.71, "mean_states_per_eV_per_atom_in_ranges_from_the_fermi_level": {"−1.5 to 0 eV": 1.28, "−0.3 to 0 eV": 0.98, "0 to 0.3 eV": 0.49, "0 to 1.5 eV": 0.25}, "shares_at_the_fermi_level_percent": {"Pd 4d": 76, "In 5s": 5, "In 5p": 4, "Al 3p": 1, "the rest": 14}, "states_at_the_fermi_level_per_eV_per_atom_of_its_element": {"Pd 4d": 0.71, "In 5s": 0.18, "In 5p": 0.16, "Al 3p": 0.13}}, "structure": {"cell": {"a": 3.981, "c": 15.769}, "sites": [["Pd", "1a", 0, 0, 0], ["Pd", "1b", 0, 0, 0.5], ["Pd", "2g", 0, 0, 0.2559], ["Pd", "4i", 0, 0.5, 0.1278], ["Pd", "4i", 0, 0.5, 0.3838], ["In", "1c", 0.5, 0.5, 0], ["In", "2h", 0.5, 0.5, 0.2547], ["Al", "1d", 0.5, 0.5, 0.5]], "relaxed_in": "r²SCAN", "starting_structure": "a calculated one from the Alexandria database"}, "ground_state": {"method": "r²SCAN", "program": "our DFT code", "energy_above_hull_meV_per_atom": 36, "magnetic_order": "none"}, "notes_on_the_results": {"notes": ["Within 1.5 eV of the Fermi level the density of states, per eV and atom and averaged over about 0.1 eV, is highest (2.54) at the lower end of that range. Within 1.5 eV of the Fermi level it is lowest (0.16) at +0.80 eV."]}, "run_times": {"this_property": ["Our DFT code, r²SCAN single point with density of states (16 atoms, 243 k-points, 1,445-point k-mesh for the density of states): 23 s on 16 vCPUs (AMD EPYC)."]}}